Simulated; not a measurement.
{"formula": "AgHfO(AsO4)", "space_group": "C2/c", "property": "electric field gradients and quadrupole couplings", "method": {"name": "r²SCAN", "program": "dft", "known_error": "In our tests on 74 crystals, 83 quadrupole couplings of various elements lay typically 10% from the measured ones, and within 25% four times in five, though small ones can be far off."}, "notes": ["The gradients are for atoms at rest. Vzz is the tensor's principal value of largest size. A coupling is the size of eQVzz/h, for the isotope's tabulated quadrupole moment Q (Stone, IAEA, INDC(NDS)-0833, 2021). A site's number counts its element's sites in the structure's order.", "Spin–orbit coupling is left out, which can move the gradients at and beside Hf. In our tests it moved some heavy elements' by next to nothing, and Bi's in Bi₂Se₃ by over half.", "The remaining notes are on the crystal's structure and ground state.", "r²SCAN puts Cu's and Ag's filled d levels too high, so such a compound's gap is typically 0.8 to 1.5 eV too narrow, and can close."], "structure": {"cell": {"a": 7.156, "b": 8.985, "c": 7.628, "beta": 115.67}, "sites": [["Ag", "4e", 0, 0.3226, 0.25], ["Hf", "4a", 0, 0, 0], ["As", "4e", 0, 0.6762, 0.25], ["O", "4e", 0, 0.0709, 0.25], ["O", "8f", 0.0878, 0.2169, 0.6196], ["O", "8f", 0.1858, 0.4387, 0.9025]], "relaxed_in": "r²SCAN", "starting_structure": "a calculated one from the Alexandria database"}, "values": {"sites": {"Ag": {"Vzz_1e21_V_per_m2": -9.89, "asymmetry": 0.78}, "Hf": {"Vzz_1e21_V_per_m2": -42.3, "asymmetry": 0.28, "isotope": "177Hf", "quadrupole_coupling_size_MHz": 3448, "highest_NQR_line_MHz": 733}, "As": {"Vzz_1e21_V_per_m2": -1.57, "asymmetry": 0.14, "Vzz_axis": "along b", "isotope": "75As", "quadrupole_coupling_size_MHz": 11.8, "highest_NQR_line_MHz": 5.93}, "O1": {"Vzz_1e21_V_per_m2": 3.44, "asymmetry": 0.21, "isotope": "17O", "quadrupole_coupling_size_MHz": 2.13, "highest_NQR_line_MHz": 0.634}, "O2": {"Vzz_1e21_V_per_m2": 13.0, "asymmetry": 0.11, "isotope": "17O", "quadrupole_coupling_size_MHz": 8.02, "highest_NQR_line_MHz": 2.4}, "O3": {"Vzz_1e21_V_per_m2": 12.5, "asymmetry": 0.24, "isotope": "17O", "quadrupole_coupling_size_MHz": 7.75, "highest_NQR_line_MHz": 2.3}}}, "ground_state": {"method": "r²SCAN", "program": "dft", "energy_above_hull_meV_per_atom": 22, "magnetic_order": "none"}, "notes_on_the_results": {"notes": ["By Löwdin's projections, As's p orbital along the axis of Vzz holds 0.66 electrons, and the two across it 0.66 each on average. These counts move charge from anions to cations, so they compare only between sites with like neighbours, and to about 0.03 electron. In our tests an imbalance of under 0.2 electron followed the gradient poorly."]}, "run_times": {"this_property": ["r²SCAN single point with electric field gradients (16 atoms, 175 k-points): 8 s on 16 vCPUs (AMD EPYC).", "r²SCAN single point (16 atoms, 175 k-points): 11 s on 16 vCPUs (AMD EPYC).", "Together these used 5.1 vCPU-minutes."]}}